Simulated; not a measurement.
{"material": "amorphous Sc₂O₃ on InP", "family": "amorphous insulators on silicon, germanium and other cubic channels", "design": {"channel": "InP", "host": "Sc", "guest": "Sc", "share": 0.4, "nitrogen": 0}, "what": "one periodic stack of amorphous Sc₂O₃ and InP(001), with two interfaces", "formula": "In48Sc58O99P40", "method": "A stack is periodic, with two abrupt interfaces on InP(001), and has no native oxide, interlayer, hydrogen or fixed charge. Both of the channel's faces end in In. The insulator has just enough extra anions to take the electrons of the faces' cut bonds. The insulator was melted and quenched between the faces by the learned potential PET-MAD, with every mass set to 25 u, under restraints that keep the channel whole, its back bonds free of anions, the anions apart and the film unpolarised. Then r²SCAN relaxed it for up to about eight steps at one k-point, with the channel's inner planes held, and lined up the two sides by the potentials at their atoms. The insulator's edges are medians over 6 cells of the glass alone, which PET-MAD quenched and r²SCAN relaxed. They are from PBE0 with 1/ε∞ of exact exchange, in one snapshot of PET-MAD's zero-point and 300 K vibrations. The channel's edges are HSE06's at r²SCAN's lattice, with the valence edge raised as spin–orbit coupling raises r²SCAN's. The code is our DFT code, but for the channel's lattice and spin–orbit shift and the glass's ε∞, which are VASP's.", "check_against_measurements": {"summary": "This method failed its check, against internal photoemission from one group on 12 channels and photoemission from seven groups on silicon. Between channels, a change in the insulator's conduction edge over the channel's valence edge was 0.68 eV off (root mean square), where 0.5 was allowed and predicting no change gives 0.70. A change of insulator was 0.69 eV off for electrons, against 0.64, and 0.87 for holes, against 0.92. Without silica, both were about twice as far off as predicting no change. Against internal photoemission, the conduction edges of insulators other than silica lay 0.5 eV too low on silicon, on average, and 0.5 eV too high on germanium. Barriers for holes were 0.7 eV too high on average, and Al₂O₃'s and HfO₂'s on silicon 0.9 to 2.3 eV too high. Nine of the alloy channels weren't compared, SiGe among them. The channel's gap, which the barrier for electrons subtracts, is unchecked, as are the density, the permittivity and the bonds.", "properties": {}}, "caveats": ["The potential feels no long-range field, and it sets where the ions near the interface end up, and so the interface's dipole. Melting eight pairs again in r²SCAN moved their mean barriers by up to 0.7 eV, and the standard errors leave that out.", "A stack has a gap if r²SCAN gives it over 0.3 eV at its one k-point. The others are averaged in, and the mean is unsound if they are the majority.", "By our own rule, a cell is partly crystallised if its cations' strongest Bragg peak is over half a perfect crystal's. Glassy ones have 0.15 to 0.4 of it, and some lie between.", "The hybrid's gaps of these glasses can miss those of real films by about 2 eV either way. Silica's is 9.9 eV against a measured 8.9 (Afanas'ev and Stesmans, 2000)."], "this_stack": {"electron_barrier_ev": 2.031, "hole_barrier_ev": 2.417, "r2scan_gap_at_one_k_point_ev": 1.672}, "mean_of_all_stacks": {"electron_barrier_ev": 2.495, "hole_barrier_ev": 1.953, "percent_with_a_gap": 100.0}, "partly_crystallised": false, "strongest_bragg_peak_of_the_cations": 0.185, "mean_atom_of_the_channel_faces": {"bonds_to_insulator_anions": 2.25, "bonds_to_insulator_cations": 0.312, "bonds_along_the_face": 0.0, "share_with_under_four_bonds": 0.0}, "largest_force_left_ev_angstrom": 0.035, "quench_ps": 13.8, "structure_from_learned_potential": {"lattice_angstrom": [[11.81, 0.0, 0.0], [0.0, 11.81, 0.0], [0.0, 0.0, 32.063]], "sites_fractional": [["In", 0.0117, 0.0321, 0.4645], ["In", 0.2355, 0.245, 0.4637], ["In", 0.9858, 0.5045, 0.4635], ["In", 0.2331, 0.7257, 0.4751], ["In", 0.5453, 0.0138, 0.4653], ["In", 0.7643, 0.2648, 0.4551], ["In", 0.5134, 0.5106, 0.4618], ["In", 0.7458, 0.7299, 0.4645], ["P", 0.1282, 0.3852, 0.4175], ["P", 0.3844, 0.1285, 0.4195], ["P", 0.133, 0.8811, 0.4254], ["P", 0.3711, 0.6306, 0.4207], ["P", 0.634, 0.3875, 0.4124], ["P", 0.8785, 0.1234, 0.4121], ["P", 0.6324, 0.8697, 0.4156], ["P", 0.8787, 0.6323, 0.4141], ["In", 0.0064, 0.2562, 0.3696], ["In", 0.2564, 0.0035, 0.3722], ["In", 0.0096, 0.7621, 0.3712], ["In", 0.2545, 0.5033, 0.3703], ["In", 0.5015, 0.2544, 0.3703], ["In", 0.7513, 0.9989, 0.3678], ["In", 0.4971, 0.7504, 0.3703], ["In", 0.7565, 0.5065, 0.3665], ["P", 0.125, 0.125, 0.3223], ["P", 0.375, 0.375, 0.3223], ["P", 0.125, 0.625, 0.3223], ["P", 0.375, 0.875, 0.3223], ["P", 0.625, 0.125, 0.3223], ["P", 0.875, 0.375, 0.3223], ["P", 0.625, 0.625, 0.3223], ["P", 0.875, 0.875, 0.3223], ["In", 0.0, 0.0, 0.2762], ["In", 0.25, 0.25, 0.2762], ["In", 0.0, 0.5, 0.2762], ["In", 0.25, 0.75, 0.2762], ["In", 0.5, 0.0, 0.2762], ["In", 0.75, 0.25, 0.2762], ["In", 0.5, 0.5, 0.2762], ["In", 0.75, 0.75, 0.2762], ["P", 0.125, 0.375, 0.2302], ["P", 0.375, 0.125, 0.2302], ["P", 0.125, 0.875, 0.2302], ["P", 0.375, 0.625, 0.2302], ["P", 0.625, 0.375, 0.2302], ["P", 0.875, 0.125, 0.2302], ["P", 0.625, 0.875, 0.2302], ["P", 0.875, 0.625, 0.2302], ["In", 0.0, 0.25, 0.1842], ["In", 0.25, 0.0, 0.1842], ["In", 0.0, 0.75, 0.1842], ["In", 0.25, 0.5, 0.1842], ["In", 0.5, 0.25, 0.1842], ["In", 0.75, 0.0, 0.1842], ["In", 0.5, 0.75, 0.1842], ["In", 0.75, 0.5, 0.1842], ["P", 0.125, 0.125, 0.1381], ["P", 0.375, 0.375, 0.1381], ["P", 0.125, 0.625, 0.1381], ["P", 0.375, 0.875, 0.1381], ["P", 0.625, 0.125, 0.1381], ["P", 0.875, 0.375, 0.1381], ["P", 0.625, 0.625, 0.1381], ["P", 0.875, 0.875, 0.1381], ["In", 0.0033, 0.9938, 0.0932], ["In", 0.2621, 0.2435, 0.0931], ["In", 0.9872, 0.5113, 0.092], ["In", 0.2592, 0.7427, 0.0919], ["In", 0.5093, 0.9955, 0.0874], ["In", 0.7503, 0.2524, 0.0903], ["In", 0.5067, 0.4932, 0.089], ["In", 0.7487, 0.7579, 0.0871], ["P", 0.1266, 0.3774, 0.0557], ["P", 0.3886, 0.1276, 0.042], ["P", 0.1286, 0.8665, 0.0485], ["P", 0.3856, 0.6274, 0.04], ["P", 0.6252, 0.3662, 0.042], ["P", 0.8891, 0.1239, 0.047], ["P", 0.6386, 0.8822, 0.0299], ["P", 0.8794, 0.6432, 0.0396], ["In", 0.0481, 0.2281, 0.0088], ["In", 0.2571, 0.989, 0.0058], ["In", 0.0376, 0.7548, 0.9894], ["In", 0.2258, 0.5158, 0.0075], ["In", 0.525, 0.2022, 0.9828], ["In", 0.7767, 0.0358, 0.987], ["In", 0.5105, 0.7399, 0.9835], ["In", 0.7441, 0.5104, 0.0008], ["O", 0.2145, 0.9914, 0.8055], ["Sc", 0.2548, 0.6637, 0.7669], ["Sc", 0.4627, 0.2253, 0.5185], ["O", 0.522, 0.8025, 0.699], ["Sc", 0.3143, 0.3447, 0.9268], ["O", 0.5899, 0.202, 0.6535], ["O", 0.8752, 0.2531, 0.8693], ["Sc", 0.0281, 0.4513, 0.9436], ["O", 0.4763, 0.4317, 0.6647], ["Sc", 0.0294, 0.9638, 0.5701], ["O", 0.4819, 0.0858, 0.9329], ["O", 0.0754, 0.6514, 0.7692], ["O", 0.2911, 0.2999, 0.7087], ["Sc", 0.3946, 0.6572, 0.8679], ["Sc", 0.2536, 0.1531, 0.8458], ["O", 0.215, 0.4983, 0.7467], ["Sc", 0.8455, 0.7894, 0.5858], ["O", 0.6816, 0.1396, 0.8627], ["O", 0.034, 0.4236, 0.8006], ["Sc", 0.338, 0.4736, 0.7035], ["O", 0.3723, 0.5195, 0.584], ["O", 0.0455, 0.3527, 0.7185], ["Sc", 0.617, 0.4718, 0.7149], ["Sc", 0.5893, 0.7799, 0.5374], ["O", 0.1667, 0.6239, 0.5931], ["Sc", 0.7106, 0.3066, 0.8475], ["O", 0.7621, 0.7838, 0.6434], ["Sc", 0.7804, 0.954, 0.6607], ["Sc", 0.2154, 0.1628, 0.5717], ["O", 0.8582, 0.4345, 0.959], ["Sc", 0.6636, 0.5674, 0.8182], ["O", 0.3602, 0.8267, 0.7752], ["O", 0.0706, 0.9573, 0.7445], ["Sc", 0.1588, 0.2835, 0.6729], ["O", 0.5071, 0.7609, 0.9161], ["O", 0.0747, 0.4223, 0.5577], ["O", 0.5279, 0.2256, 0.5734], ["Sc", 0.8145, 0.2752, 0.9351], ["O", 0.8868, 0.8974, 0.7058], ["O", 0.269, 0.8099, 0.6283], ["O", 0.8712, 0.9589, 0.6014], ["Sc", 0.0511, 0.1117, 0.9227], ["Sc", 0.9872, 0.2841, 0.5301], ["Sc", 0.007, 0.7862, 0.7369], ["O", 0.2658, 0.5986, 0.8269], ["O", 0.3702, 0.4877, 0.8983], ["O", 0.5161, 0.7241, 0.8272], ["O", 0.6202, 0.6736, 0.5852], ["O", 0.1923, 0.4774, 0.6636], ["O", 0.1034, 0.6207, 0.4967], ["O", 0.1988, 0.779, 0.7188], ["O", 0.3038, 0.8003, 0.8727], ["Sc", 0.1371, 0.8674, 0.8841], ["Sc", 0.07, 0.5358, 0.7108], ["Sc", 0.092, 0.5803, 0.8334], ["O", 0.9205, 0.9912, 0.5184], ["O", 0.7708, 0.8998, 0.8665], ["Sc", 0.8773, 0.7828, 0.8429], ["O", 0.3602, 0.0637, 0.605], ["Sc", 0.2517, 0.9859, 0.6447], ["O", 0.8008, 0.2817, 0.631], ["Sc", 0.5812, 0.7849, 0.6363], ["Sc", 0.7457, 0.5723, 0.5525], ["O", 0.3862, 0.6313, 0.7266], ["Sc", 0.1023, 0.7555, 0.6306], ["O", 0.5431, 0.5107, 0.8566], ["O", 0.6693, 0.5616, 0.6642], ["O", 0.3757, 0.2548, 0.8781], ["Sc", 0.8789, 0.1475, 0.605], ["O", 0.4107, 0.0951, 0.8185], ["O", 0.3667, 0.8755, 0.9755], ["O", 0.2226, 0.2862, 0.615], ["O", 0.8687, 0.6146, 0.5996], ["O", 0.3353, 0.7717, 0.5288], ["Sc", 0.7432, 0.2117, 0.6845], ["O", 0.6097, 0.5822, 0.964], ["Sc", 0.6178, 0.8102, 0.8687], ["Sc", 0.7889, 0.9465, 0.7607], ["O", 0.4933, 0.3634, 0.738], ["Sc", 0.4144, 0.3944, 0.8432], ["O", 0.6983, 0.1882, 0.9709], ["O", 0.7439, 0.3458, 0.722], ["O", 0.6818, 0.3637, 0.9044], ["O", 0.0094, 0.6851, 0.6776], ["O", 0.1421, 0.1028, 0.9758], ["O", 0.8925, 0.5347, 0.7166], ["O", 0.4322, 0.0421, 0.5146], ["Sc", 0.451, 0.2245, 0.7783], ["O", 0.0363, 0.1507, 0.5797], ["O", 0.6134, 0.6332, 0.4951], ["O", 0.8857, 0.5468, 0.5183], ["O", 0.0882, 0.1744, 0.4928], ["O", 0.6043, 0.9573, 0.651], ["O", 0.023, 0.0037, 0.8654], ["O", 0.346, 0.9454, 0.6939], ["Sc", 0.026, 0.3168, 0.853], ["Sc", 0.6846, 0.2853, 0.5857], ["Sc", 0.0425, 0.0423, 0.8028], ["O", 0.8696, 0.0541, 0.8], ["Sc", 0.4589, 0.2627, 0.6877], ["O", 0.1946, 0.9886, 0.5596], ["O", 0.5014, 0.8682, 0.5824], ["O", 0.8726, 0.0786, 0.9308], ["Sc", 0.8263, 0.6225, 0.6624], ["O", 0.4764, 0.1292, 0.7276], ["O", 0.1582, 0.1109, 0.6771], ["Sc", 0.7549, 0.0535, 0.5293], ["O", 0.1884, 0.3949, 0.9613], ["O", 0.0407, 0.7336, 0.8562], ["Sc", 0.3309, 0.6838, 0.5866], ["O", 0.2919, 0.241, 0.5258], ["O", 0.0507, 0.4701, 0.882], ["O", 0.4635, 0.3501, 0.9551], ["O", 0.7706, 0.4323, 0.8063], ["O", 0.4427, 0.6757, 0.6371], ["Sc", 0.3653, 0.923, 0.83], ["O", 0.51, 0.9471, 0.8663], ["O", 0.9904, 0.2683, 0.9479], ["O", 0.2732, 0.0095, 0.8859], ["O", 0.1013, 0.202, 0.8048], ["O", 0.8305, 0.2276, 0.5478], ["O", 0.5457, 0.2895, 0.8248], ["Sc", 0.2181, 0.4516, 0.5979], ["O", 0.7441, 0.684, 0.85], ["Sc", 0.8776, 0.4097, 0.7558], ["O", 0.078, 0.8576, 0.9394], ["O", 0.7042, 0.0925, 0.5874], ["O", 0.0132, 0.7851, 0.5753], ["O", 0.6534, 0.1518, 0.4887], ["O", 0.0819, 0.9276, 0.6395], ["Sc", 0.5149, 0.1279, 0.8713], ["O", 0.7135, 0.0486, 0.7134], ["Sc", 0.5334, 0.5278, 0.6161], ["O", 0.9111, 0.3429, 0.478], ["Sc", 0.5268, 0.7456, 0.761], ["Sc", 0.3593, 0.9382, 0.5537], ["O", 0.6242, 0.89, 0.7642], ["O", 0.465, 0.3666, 0.489], ["O", 0.3105, 0.3104, 0.8014], ["Sc", 0.3594, 0.7648, 0.6846], ["O", 0.8852, 0.1065, 0.6672], ["O", 0.651, 0.4476, 0.5765], ["Sc", 0.5548, 0.4677, 0.9225], ["Sc", 0.8299, 0.059, 0.8662], ["Sc", 0.0235, 0.591, 0.553], ["O", 0.1415, 0.2262, 0.8867], ["Sc", 0.0177, 0.0173, 0.6874], ["Sc", 0.5429, 0.0785, 0.6091], ["O", 0.6489, 0.9257, 0.5122], ["O", 0.6187, 0.5973, 0.7584], ["Sc", 0.245, 0.9309, 0.7455], ["O", 0.7702, 0.7504, 0.5314], ["Sc", 0.5518, 0.9782, 0.7134], ["Sc", 0.1621, 0.3408, 0.7683], ["O", 0.0918, 0.5942, 0.9734], ["O", 0.8889, 0.8139, 0.7828], ["Sc", 0.4051, 0.9318, 0.9198]]}, "structure_after_r2scan": {"lattice_angstrom": [[11.81, 0.0, 0.0], [0.0, 11.81, 0.0], [0.0, 0.0, 32.063]], "sites_fractional": [["In", 0.9997, 0.0239, 0.465], ["In", 0.2198, 0.2427, 0.4643], ["In", 0.9709, 0.5011, 0.4633], ["In", 0.2226, 0.7158, 0.4746], ["In", 0.5222, 0.0111, 0.4635], ["In", 0.7513, 0.257, 0.4561], ["In", 0.5036, 0.5024, 0.4609], ["In", 0.7344, 0.7276, 0.4661], ["P", 0.1179, 0.3838, 0.4179], ["P", 0.3724, 0.1307, 0.4193], ["P", 0.1275, 0.8767, 0.4261], ["P", 0.3642, 0.6267, 0.4205], ["P", 0.6286, 0.3845, 0.4123], ["P", 0.8704, 0.1204, 0.4126], ["P", 0.6242, 0.8678, 0.4161], ["P", 0.8695, 0.634, 0.4145], ["In", 0.0009, 0.2517, 0.3698], ["In", 0.2515, 0.9995, 0.3722], ["In", 0.0056, 0.7586, 0.3713], ["In", 0.2494, 0.4985, 0.3702], ["In", 0.4976, 0.2513, 0.3701], ["In", 0.7459, 0.9935, 0.3679], ["In", 0.494, 0.7468, 0.3701], ["In", 0.7536, 0.5041, 0.3668], ["P", 0.125, 0.125, 0.3223], ["P", 0.375, 0.375, 0.3223], ["P", 0.125, 0.625, 0.3223], ["P", 0.375, 0.875, 0.3223], ["P", 0.625, 0.125, 0.3223], ["P", 0.875, 0.375, 0.3223], ["P", 0.625, 0.625, 0.3223], ["P", 0.875, 0.875, 0.3223], ["In", 0.0, 0.0, 0.2762], ["In", 0.25, 0.25, 0.2762], ["In", 0.0, 0.5, 0.2762], ["In", 0.25, 0.75, 0.2762], ["In", 0.5, 0.0, 0.2762], ["In", 0.75, 0.25, 0.2762], ["In", 0.5, 0.5, 0.2762], ["In", 0.75, 0.75, 0.2762], ["P", 0.125, 0.375, 0.2302], ["P", 0.375, 0.125, 0.2302], ["P", 0.125, 0.875, 0.2302], ["P", 0.375, 0.625, 0.2302], ["P", 0.625, 0.375, 0.2302], ["P", 0.875, 0.125, 0.2302], ["P", 0.625, 0.875, 0.2302], ["P", 0.875, 0.625, 0.2302], ["In", 0.0, 0.25, 0.1842], ["In", 0.25, 0.0, 0.1842], ["In", 0.0, 0.75, 0.1842], ["In", 0.25, 0.5, 0.1842], ["In", 0.5, 0.25, 0.1842], ["In", 0.75, 0.0, 0.1842], ["In", 0.5, 0.75, 0.1842], ["In", 0.75, 0.5, 0.1842], ["P", 0.125, 0.125, 0.1381], ["P", 0.375, 0.375, 0.1381], ["P", 0.125, 0.625, 0.1381], ["P", 0.375, 0.875, 0.1381], ["P", 0.625, 0.125, 0.1381], ["P", 0.875, 0.375, 0.1381], ["P", 0.625, 0.625, 0.1381], ["P", 0.875, 0.875, 0.1381], ["In", 0.0012, 0.9951, 0.0928], ["In", 0.261, 0.2433, 0.0932], ["In", 0.9847, 0.5122, 0.0919], ["In", 0.2582, 0.7421, 0.091], ["In", 0.5076, 0.9941, 0.087], ["In", 0.7486, 0.2531, 0.09], ["In", 0.5053, 0.4922, 0.0886], ["In", 0.747, 0.7569, 0.0869], ["P", 0.1208, 0.3732, 0.057], ["P", 0.3809, 0.1222, 0.0417], ["P", 0.1212, 0.8612, 0.0485], ["P", 0.3778, 0.6202, 0.0391], ["P", 0.6166, 0.3595, 0.0417], ["P", 0.8854, 0.124, 0.0466], ["P", 0.6314, 0.8761, 0.0301], ["P", 0.8726, 0.6379, 0.0386], ["In", 0.0457, 0.2273, 0.0075], ["In", 0.2492, 0.9822, 0.0054], ["In", 0.0298, 0.7462, 0.9899], ["In", 0.2164, 0.506, 0.0067], ["In", 0.5107, 0.1897, 0.9808], ["In", 0.7676, 0.0309, 0.9893], ["In", 0.4998, 0.7311, 0.983], ["In", 0.7325, 0.504, 0.0006], ["O", 0.1915, 0.9678, 0.8066], ["Sc", 0.2311, 0.6491, 0.7648], ["Sc", 0.4414, 0.2197, 0.5185], ["O", 0.4981, 0.7916, 0.698], ["Sc", 0.2942, 0.3285, 0.926], ["O", 0.5594, 0.1744, 0.6563], ["O", 0.8577, 0.2411, 0.8699], ["Sc", 0.0133, 0.4429, 0.9431], ["O", 0.4536, 0.4163, 0.6655], ["Sc", 0.0063, 0.9513, 0.5694], ["O", 0.4658, 0.0717, 0.9318], ["O", 0.0515, 0.6368, 0.7684], ["O", 0.2656, 0.2909, 0.707], ["Sc", 0.3726, 0.639, 0.8654], ["Sc", 0.233, 0.1338, 0.8465], ["O", 0.1911, 0.4855, 0.7442], ["Sc", 0.8228, 0.7771, 0.5867], ["O", 0.6652, 0.1243, 0.8636], ["O", 0.0169, 0.4092, 0.8002], ["Sc", 0.3074, 0.4641, 0.6979], ["O", 0.349, 0.5052, 0.5847], ["O", 0.0205, 0.3391, 0.7183], ["Sc", 0.5926, 0.4526, 0.7137], ["Sc", 0.5616, 0.7723, 0.5361], ["O", 0.1445, 0.6114, 0.5926], ["Sc", 0.6929, 0.2908, 0.8478], ["O", 0.7382, 0.7686, 0.6441], ["Sc", 0.7589, 0.9391, 0.6609], ["Sc", 0.1905, 0.1515, 0.5687], ["O", 0.8442, 0.4274, 0.9583], ["Sc", 0.6428, 0.5505, 0.8166], ["O", 0.34, 0.8116, 0.7731], ["O", 0.0503, 0.9478, 0.7433], ["Sc", 0.1319, 0.2712, 0.6712], ["O", 0.4947, 0.7506, 0.9161], ["O", 0.0492, 0.4143, 0.556], ["O", 0.5079, 0.2162, 0.5736], ["Sc", 0.8001, 0.2667, 0.9352], ["O", 0.866, 0.8855, 0.7056], ["O", 0.2459, 0.7975, 0.627], ["O", 0.8486, 0.946, 0.6018], ["Sc", 0.0354, 0.1, 0.9235], ["Sc", 0.9695, 0.2739, 0.5291], ["Sc", 0.9863, 0.7742, 0.7356], ["O", 0.2438, 0.5866, 0.8252], ["O", 0.3483, 0.4712, 0.897], ["O", 0.4929, 0.7102, 0.8261], ["O", 0.5927, 0.6629, 0.5839], ["O", 0.1627, 0.4635, 0.6612], ["O", 0.0908, 0.6151, 0.4973], ["O", 0.1739, 0.7661, 0.7186], ["O", 0.2874, 0.7859, 0.873], ["Sc", 0.1199, 0.8552, 0.883], ["Sc", 0.0437, 0.5221, 0.7097], ["Sc", 0.0706, 0.5669, 0.832], ["O", 0.9014, 0.9799, 0.5174], ["O", 0.7537, 0.8843, 0.8672], ["Sc", 0.8578, 0.7683, 0.8422], ["O", 0.3378, 0.0529, 0.6037], ["Sc", 0.2269, 0.9747, 0.6427], ["O", 0.7667, 0.2651, 0.6277], ["Sc", 0.5578, 0.7737, 0.6351], ["Sc", 0.7194, 0.567, 0.5497], ["O", 0.3601, 0.6173, 0.7238], ["Sc", 0.08, 0.7428, 0.6302], ["O", 0.5228, 0.4964, 0.8561], ["O", 0.6445, 0.5456, 0.6629], ["O", 0.3553, 0.2369, 0.878], ["Sc", 0.8517, 0.1327, 0.6029], ["O", 0.3872, 0.0773, 0.8184], ["O", 0.3555, 0.865, 0.9755], ["O", 0.1937, 0.2734, 0.613], ["O", 0.843, 0.603, 0.5986], ["O", 0.3273, 0.76, 0.5287], ["Sc", 0.7161, 0.196, 0.6827], ["O", 0.5947, 0.5695, 0.964], ["Sc", 0.5989, 0.7959, 0.8672], ["Sc", 0.7678, 0.9336, 0.7607], ["O", 0.4835, 0.3335, 0.7376], ["Sc", 0.3965, 0.3752, 0.8432], ["O", 0.6848, 0.1797, 0.9716], ["O", 0.7248, 0.3307, 0.7199], ["O", 0.6639, 0.3506, 0.9046], ["O", 0.9864, 0.672, 0.677], ["O", 0.1326, 0.0955, 0.9755], ["O", 0.8673, 0.5212, 0.7157], ["O", 0.4078, 0.0374, 0.5141], ["Sc", 0.4318, 0.2059, 0.7783], ["O", 0.012, 0.136, 0.5796], ["O", 0.6025, 0.6241, 0.4953], ["O", 0.8645, 0.5521, 0.5158], ["O", 0.0778, 0.1639, 0.4955], ["O", 0.5862, 0.9436, 0.6502], ["O", 0.0062, 0.9943, 0.8658], ["O", 0.3189, 0.9315, 0.692], ["Sc", 0.0087, 0.3034, 0.8525], ["Sc", 0.6669, 0.2747, 0.578], ["Sc", 0.0223, 0.0274, 0.8024], ["O", 0.8499, 0.0397, 0.8008], ["Sc", 0.4318, 0.2443, 0.6882], ["O", 0.1721, 0.9753, 0.5599], ["O", 0.4819, 0.8641, 0.5826], ["O", 0.8585, 0.0673, 0.9318], ["Sc", 0.8007, 0.607, 0.6609], ["O", 0.442, 0.1073, 0.7281], ["O", 0.1346, 0.1002, 0.6757], ["Sc", 0.7324, 0.0382, 0.526], ["O", 0.1716, 0.3803, 0.9625], ["O", 0.0212, 0.721, 0.8556], ["Sc", 0.3089, 0.6701, 0.586], ["O", 0.2723, 0.2431, 0.5269], ["O", 0.0339, 0.457, 0.8814], ["O", 0.4445, 0.3371, 0.9543], ["O", 0.749, 0.4154, 0.8053], ["O", 0.4193, 0.6625, 0.6364], ["Sc", 0.347, 0.9042, 0.8286], ["O", 0.4914, 0.9322, 0.8648], ["O", 0.9756, 0.2595, 0.948], ["O", 0.2533, 0.9948, 0.8865], ["O", 0.085, 0.1865, 0.8049], ["O", 0.8115, 0.2165, 0.5445], ["O", 0.5269, 0.2691, 0.8261], ["Sc", 0.1925, 0.4377, 0.5949], ["O", 0.7235, 0.6699, 0.8472], ["Sc", 0.8554, 0.393, 0.7537], ["O", 0.0658, 0.8486, 0.9393], ["O", 0.6821, 0.0799, 0.5837], ["O", 0.9906, 0.7722, 0.5751], ["O", 0.6349, 0.1456, 0.4886], ["O", 0.058, 0.9141, 0.6394], ["Sc", 0.4971, 0.1119, 0.8702], ["O", 0.6919, 0.0354, 0.7141], ["Sc", 0.5123, 0.5138, 0.6156], ["O", 0.897, 0.3402, 0.4785], ["Sc", 0.5047, 0.7306, 0.7595], ["Sc", 0.3391, 0.93, 0.5528], ["O", 0.6037, 0.8737, 0.7635], ["O", 0.4545, 0.3605, 0.4898], ["O", 0.2939, 0.2984, 0.7999], ["Sc", 0.3359, 0.7537, 0.6833], ["O", 0.86, 0.0948, 0.6657], ["O", 0.6308, 0.439, 0.5744], ["Sc", 0.5375, 0.4551, 0.9223], ["Sc", 0.8135, 0.0441, 0.8671], ["Sc", 0.0018, 0.5871, 0.5518], ["O", 0.1248, 0.2148, 0.8871], ["Sc", 0.9946, 0.0071, 0.6863], ["Sc", 0.5221, 0.0653, 0.6076], ["O", 0.6189, 0.9181, 0.5106], ["O", 0.5919, 0.5789, 0.7574], ["Sc", 0.2231, 0.9179, 0.7445], ["O", 0.7446, 0.7507, 0.5331], ["Sc", 0.5305, 0.9656, 0.7124], ["Sc", 0.144, 0.3272, 0.7672], ["O", 0.0823, 0.5848, 0.9734], ["O", 0.8709, 0.8034, 0.7824], ["Sc", 0.3884, 0.9157, 0.9186]]}, "definitions": "The barrier for holes is the channel's valence edge less the insulator's, and that for electrons is the insulator's conduction edge less the channel's. By our own rule, the glass's valence edge passes over one filled level for every 20 anions, which in oxides usually puts it 0.2 to 0.7 eV under the highest, and with nitrogen can put it further. Its conduction edge passes over up to as many empty levels that are spread over fewer than ten atoms.", "run_times": ["r²SCAN and HSE06 on the channel's crystal in our DFT code (8 atoms): 28 s on 16 vCPUs (AMD EPYC).", "melt, quench and vibrations of the glass with PET-MAD, 6 runs (105 atoms): 959 to 2,937 s each on 4 vCPUs (AMD EPYC, Intel Xeon).", "r²SCAN relaxation of the glass in our DFT code, 6 runs (105 atoms): 75 to 466 s each on 16 vCPUs (AMD EPYC, Intel Xeon).", "levels of the glass in our DFT code, once with HSE06 and twice with dielectric-dependent PBE0, 6 runs (105 atoms): 253 to 497 s each on 16 vCPUs (AMD EPYC).", "melt and quench of the insulator on the channel with PET-MAD, 10 runs (245 atoms): 768 to 1,720 s each on 16 vCPUs (AMD EPYC, Intel Xeon).", "r²SCAN relaxation of the stack in our DFT code, 10 runs (245 atoms): 176 to 704 s each on 16 vCPUs (AMD EPYC, Intel Xeon)."]}